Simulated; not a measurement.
{"formula": "CrNi6Zn", "space_group": "P4/mmm", "property": "Bader charges", "method": {"name": "r²SCAN, with Bader's analysis of the density", "program": "our DFT code", "known_error": "In our tests on over 100 crystals, our DFT code's and VASP's mean charges of an element differed by 0.01 e in the median, and by about 0.3 e at most, in perchlorates, where our DFT code's match a calculation with all the electrons."}, "notes": ["Sites are numbered by element in the order of the structure's list, and are given only where an element's atoms differ by 0.05 e or more.", "A Bader charge is not an oxidation state: in a salt it's usually smaller, and in an alloy it also counts how the atoms share the space.", "Our own script averages the atoms' charges, and gives any maximum of the density on a bond between two like atoms of a non-metal or metalloid to those atoms.", "Electrons between the atoms, as in an electride, count as an atom's unless the density has a maximum there.", "The remaining notes are on the crystal's structure and ground state.", "r²SCAN puts the magnetic metals Cr, Fe and Co too low in energy beside many of their compounds, so one that has been made can seem unstable, most of all where that element is among its competing phases.", "r²SCAN can give a metal moments that are too large, or that the real one lacks, and can choose the wrong order."], "values": {"mean_charges_e": {"Cr": 0.87, "Ni": -0.2, "Zn": 0.3}, "charges_of_unlike_sites_e": {"Ni1": -0.27, "Ni2": -0.09, "Ni3": -0.2}, "mean_basin_volumes_Å3": {"Cr": 9.6, "Ni": 11.2, "Zn": 10.5}}, "structure": {"cell": {"a": 3.529, "c": 7.024}, "sites": [["Cr", "1a", 0, 0, 0], ["Ni", "1c", 0.5, 0.5, 0], ["Ni", "1d", 0.5, 0.5, 0.5], ["Ni", "4i", 0, 0.5, 0.2479], ["Zn", "1b", 0, 0, 0.5]], "relaxed_in": "r²SCAN", "starting_structure": "a calculated one from the Alexandria database"}, "ground_state": {"method": "r²SCAN", "program": "our DFT code", "energy_above_hull_meV_per_atom": 2, "magnetic_order": "ferrimagnetic"}, "run_times": {"this_property": ["Our DFT code, r²SCAN single point with Bader charges (8 atoms, 1,024 k-points, spin-polarised): 1.7 min on 4 vCPUs (AMD EPYC)."]}}